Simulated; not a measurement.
{"series": "the reactions of one O vacancy (at O215, a vacancy of O) in a stack of amorphous Al₂O₃ on amorphous InGaZn₄O₇, by the reagent", "what_changes": "the reagent", "about": "These values are gathered from the members' own records, and the series may have further members that aren't given here. A pair of members is compared in the methods that have both. The methods disagree on it if two put it in opposite orders, each by more than any stated margin, and it's otherwise too close to tell if one is within that margin. Signs are counted likewise. A percentage is null where the mean size is within the margin. Agreement between methods doesn't show that they're right.", "quantities": [{"quantity": "the barrier from the start, in eV", "methods_and_checks": [{"for": ["H that leaves", "a proton that strips its H"], "about": "Plane-wave PAW DFT, with waves that fade out about a cutoff of 510 eV and end at 561, the one k-point (¼, ¼, ¼) and 0.01 eV of Gaussian smearing. A learned potential proposed each route, and r²SCAN and HSE06 each relaxed its ends and its elastic band, unless a member's note says otherwise. The other hybrids are single points on HSE06's path, and the other functionals on r²SCAN's. Each member has its own lowest route, so the partner atoms can differ, as well as what the series changes. A route has a start and an end. Each is this route's own local minimum, with the reactants or the products side by side, and their lowest form can lie well under it. Against 10 measured activation energies of H₂'s reaction with dangling bonds and of the H's loss, with zero-point terms, HSE06 was 0.35 eV off on average (16% of their size). That missed our marks, but beat predicting no change between like cases. The others' mean misses were: HISS 0.36 eV (17%), r²SCAN 0.39 eV (18%). At the Si and Ge of a channel, its barriers counted from H₂ in the gas were on average 0.33 eV too low (21%), and its energies to free an H atom 0.48 eV too high (18%). Some of the measured barriers count from H₂ dissolved in the oxide, which could move that first error by 0.1 eV (6%) either way. Those are all in Si, SiGe, SiC or SiO₂, and no other material's, passivant's or step's energy was checked."}, {"for": ["H₂"], "about": "Plane-wave PAW DFT, with waves that fade out about a cutoff of 510 eV and end at 561, the one k-point (¼, ¼, ¼) and 0.01 eV of Gaussian smearing. A learned potential proposed each route, and r²SCAN and HSE06 each relaxed its ends and its elastic band, unless a member's note says otherwise. The other hybrids are single points on HSE06's path, and the other functionals on r²SCAN's. Each member has its own lowest route, so the partner atoms can differ, as well as what the series changes. A route has a start and an end. Each is this route's own local minimum, with the reactants or the products side by side, and their lowest form can lie well under it. A site alone was relaxed once from the clean stack's structure, with no search for lower forms. Against 10 measured activation energies of H₂'s reaction with dangling bonds and of the H's loss, with zero-point terms, HSE06 was 0.35 eV off on average (16% of their size). That missed our marks, but beat predicting no change between like cases. The others' mean misses were: HISS 0.36 eV (17%), r²SCAN 0.39 eV (18%). At the Si and Ge of a channel, its barriers counted from H₂ in the gas were on average 0.33 eV too low (21%), and its energies to free an H atom 0.48 eV too high (18%). Some of the measured barriers count from H₂ dissolved in the oxide, which could move that first error by 0.1 eV (6%) either way. Those are all in Si, SiGe, SiC or SiO₂, and no other material's, passivant's or step's energy was checked."}], "members": [{"member": "H that leaves", "note": "The step is H in the O vacancy → the vacancy + H on a nearby anion, in a cell of charge +1. In HSE06 and r²SCAN an atom over 5 Å away moves by over 0.4 Å between the ends, so the energies may include a change in the stack itself.", "HSE06": 1.28, "HISS": 1.54, "r²SCAN": 1.21}, {"member": "H₂", "note": "The step is the O vacancy + H₂ → 2 H on its cations.", "HSE06": 0.62, "HISS": 0.5, "r²SCAN": 0.59, "r²SCAN+rVV10": 0.62, "RPBE": 0.87}, {"member": "a proton that strips its H", "note": "The step is H in the O vacancy + H on a nearby anion → the vacancy + H₂, in a cell of charge +2. The two paths differ in whether Zn38–O77, Al168–O232, Ga3–O77, Zn38–O269, O87–Al192, O101–Al146 and Zn63–O142 change, so some of the functionals' spread may come from that.", "HSE06": 1.61, "HISS": 1.83, "r²SCAN": 1.43}], "agreement": {"margin": 0.05, "all methods": {"on_each_member's_sign": {"agree": 3, "disagree": 0}, "on_each_pair's_order": {"agree": 3, "disagree": 0}}, "HISS against HSE06": {"on_each_member's_sign": {"agree": 3, "disagree": 0}, "on_each_pair's_order": {"agree": 3, "disagree": 0}, "mean_difference": 0.12, "mean_absolute_difference_as_percent_of_the_mean_size": 17.1, "mean_absolute_difference_in_changes_between_members_as_percent_of_their_mean_size": 38.4}, "r²SCAN against HSE06": {"on_each_member's_sign": {"agree": 3, "disagree": 0}, "on_each_pair's_order": {"agree": 3, "disagree": 0}, "mean_difference": -0.0933, "mean_absolute_difference_as_percent_of_the_mean_size": 8.0, "mean_absolute_difference_in_changes_between_members_as_percent_of_their_mean_size": 15.2}}}, {"quantity": "the reverse barrier, in eV", "methods_and_checks": [{"for": ["H that leaves", "a proton that strips its H"], "about": "Plane-wave PAW DFT, with waves that fade out about a cutoff of 510 eV and end at 561, the one k-point (¼, ¼, ¼) and 0.01 eV of Gaussian smearing. A learned potential proposed each route, and r²SCAN and HSE06 each relaxed its ends and its elastic band, unless a member's note says otherwise. The other hybrids are single points on HSE06's path, and the other functionals on r²SCAN's. Each member has its own lowest route, so the partner atoms can differ, as well as what the series changes. A route has a start and an end. Each is this route's own local minimum, with the reactants or the products side by side, and their lowest form can lie well under it. Against 10 measured activation energies of H₂'s reaction with dangling bonds and of the H's loss, with zero-point terms, HSE06 was 0.35 eV off on average (16% of their size). That missed our marks, but beat predicting no change between like cases. The others' mean misses were: HISS 0.36 eV (17%), r²SCAN 0.39 eV (18%). At the Si and Ge of a channel, its barriers counted from H₂ in the gas were on average 0.33 eV too low (21%), and its energies to free an H atom 0.48 eV too high (18%). Some of the measured barriers count from H₂ dissolved in the oxide, which could move that first error by 0.1 eV (6%) either way. Those are all in Si, SiGe, SiC or SiO₂, and no other material's, passivant's or step's energy was checked."}, {"for": ["H₂"], "about": "Plane-wave PAW DFT, with waves that fade out about a cutoff of 510 eV and end at 561, the one k-point (¼, ¼, ¼) and 0.01 eV of Gaussian smearing. A learned potential proposed each route, and r²SCAN and HSE06 each relaxed its ends and its elastic band, unless a member's note says otherwise. The other hybrids are single points on HSE06's path, and the other functionals on r²SCAN's. Each member has its own lowest route, so the partner atoms can differ, as well as what the series changes. A route has a start and an end. Each is this route's own local minimum, with the reactants or the products side by side, and their lowest form can lie well under it. A site alone was relaxed once from the clean stack's structure, with no search for lower forms. Against 10 measured activation energies of H₂'s reaction with dangling bonds and of the H's loss, with zero-point terms, HSE06 was 0.35 eV off on average (16% of their size). That missed our marks, but beat predicting no change between like cases. The others' mean misses were: HISS 0.36 eV (17%), r²SCAN 0.39 eV (18%). At the Si and Ge of a channel, its barriers counted from H₂ in the gas were on average 0.33 eV too low (21%), and its energies to free an H atom 0.48 eV too high (18%). Some of the measured barriers count from H₂ dissolved in the oxide, which could move that first error by 0.1 eV (6%) either way. Those are all in Si, SiGe, SiC or SiO₂, and no other material's, passivant's or step's energy was checked."}], "members": [{"member": "H that leaves", "note": "The step is H in the O vacancy → the vacancy + H on a nearby anion, in a cell of charge +1. In HSE06 and r²SCAN an atom over 5 Å away moves by over 0.4 Å between the ends, so the energies may include a change in the stack itself.", "HSE06": 1.29, "HISS": 1.28, "r²SCAN": 1.22}, {"member": "H₂", "note": "The step is the O vacancy + H₂ → 2 H on its cations.", "HSE06": 1.47, "HISS": 1.63, "r²SCAN": 1.42, "r²SCAN+rVV10": 1.41, "RPBE": 1.12}, {"member": "a proton that strips its H", "note": "The step is H in the O vacancy + H on a nearby anion → the vacancy + H₂, in a cell of charge +2. The two paths differ in whether Zn38–O77, Al168–O232, Ga3–O77, Zn38–O269, O87–Al192, O101–Al146 and Zn63–O142 change, so some of the functionals' spread may come from that.", "HSE06": 0.25, "HISS": 0.32, "r²SCAN": 0.24}], "agreement": {"margin": 0.05, "all methods": {"on_each_member's_sign": {"agree": 3, "disagree": 0}, "on_each_pair's_order": {"agree": 3, "disagree": 0}}, "HISS against HSE06": {"on_each_member's_sign": {"agree": 3, "disagree": 0}, "on_each_pair's_order": {"agree": 3, "disagree": 0}, "mean_difference": 0.0733, "mean_absolute_difference_as_percent_of_the_mean_size": 8.0, "mean_absolute_difference_in_changes_between_members_as_percent_of_their_mean_size": 13.9}, "r²SCAN against HSE06": {"on_each_member's_sign": {"agree": 3, "disagree": 0}, "on_each_pair's_order": {"agree": 3, "disagree": 0}, "mean_difference": -0.0433, "mean_absolute_difference_as_percent_of_the_mean_size": 4.3, "mean_absolute_difference_in_changes_between_members_as_percent_of_their_mean_size": 4.9}}}, {"quantity": "the reaction energy, in eV", "methods_and_checks": [{"for": ["H that leaves", "a proton that strips its H"], "about": "Plane-wave PAW DFT, with waves that fade out about a cutoff of 510 eV and end at 561, the one k-point (¼, ¼, ¼) and 0.01 eV of Gaussian smearing. A learned potential proposed each route, and r²SCAN and HSE06 each relaxed its ends and its elastic band, unless a member's note says otherwise. The other hybrids are single points on HSE06's path, and the other functionals on r²SCAN's. Each member has its own lowest route, so the partner atoms can differ, as well as what the series changes. A route has a start and an end. Each is this route's own local minimum, with the reactants or the products side by side, and their lowest form can lie well under it. Against 10 measured activation energies of H₂'s reaction with dangling bonds and of the H's loss, with zero-point terms, HSE06 was 0.35 eV off on average (16% of their size). That missed our marks, but beat predicting no change between like cases. The others' mean misses were: HISS 0.36 eV (17%), r²SCAN 0.39 eV (18%). At the Si and Ge of a channel, its barriers counted from H₂ in the gas were on average 0.33 eV too low (21%), and its energies to free an H atom 0.48 eV too high (18%). Some of the measured barriers count from H₂ dissolved in the oxide, which could move that first error by 0.1 eV (6%) either way. Those are all in Si, SiGe, SiC or SiO₂, and no other material's, passivant's or step's energy was checked."}, {"for": ["H₂"], "about": "Plane-wave PAW DFT, with waves that fade out about a cutoff of 510 eV and end at 561, the one k-point (¼, ¼, ¼) and 0.01 eV of Gaussian smearing. A learned potential proposed each route, and r²SCAN and HSE06 each relaxed its ends and its elastic band, unless a member's note says otherwise. The other hybrids are single points on HSE06's path, and the other functionals on r²SCAN's. Each member has its own lowest route, so the partner atoms can differ, as well as what the series changes. A route has a start and an end. Each is this route's own local minimum, with the reactants or the products side by side, and their lowest form can lie well under it. A site alone was relaxed once from the clean stack's structure, with no search for lower forms. Against 10 measured activation energies of H₂'s reaction with dangling bonds and of the H's loss, with zero-point terms, HSE06 was 0.35 eV off on average (16% of their size). That missed our marks, but beat predicting no change between like cases. The others' mean misses were: HISS 0.36 eV (17%), r²SCAN 0.39 eV (18%). At the Si and Ge of a channel, its barriers counted from H₂ in the gas were on average 0.33 eV too low (21%), and its energies to free an H atom 0.48 eV too high (18%). Some of the measured barriers count from H₂ dissolved in the oxide, which could move that first error by 0.1 eV (6%) either way. Those are all in Si, SiGe, SiC or SiO₂, and no other material's, passivant's or step's energy was checked."}], "members": [{"member": "H that leaves", "note": "The step is H in the O vacancy → the vacancy + H on a nearby anion, in a cell of charge +1. In HSE06 and r²SCAN an atom over 5 Å away moves by over 0.4 Å between the ends, so the energies may include a change in the stack itself.", "HSE06": -0.01, "HISS": 0.26, "r²SCAN": -0.01}, {"member": "H₂", "note": "The step is the O vacancy + H₂ → 2 H on its cations.", "HSE06": -0.84, "HISS": -1.14, "r²SCAN": -0.83, "r²SCAN+rVV10": -0.79, "RPBE": -0.25}, {"member": "a proton that strips its H", "note": "The step is H in the O vacancy + H on a nearby anion → the vacancy + H₂, in a cell of charge +2. The two paths differ in whether Zn38–O77, Al168–O232, Ga3–O77, Zn38–O269, O87–Al192, O101–Al146 and Zn63–O142 change, so some of the functionals' spread may come from that.", "HSE06": 1.36, "HISS": 1.51, "r²SCAN": 1.19}], "agreement": {"margin": 0.05, "all methods": {"on_each_member's_sign": {"agree": 2, "disagree": 0, "too_close_to_tell": 1}, "on_each_pair's_order": {"agree": 3, "disagree": 0}}, "HISS against HSE06": {"on_each_member's_sign": {"agree": 2, "disagree": 0, "too_close_to_tell": 1}, "on_each_pair's_order": {"agree": 3, "disagree": 0}, "mean_difference": 0.04, "mean_absolute_difference_as_percent_of_the_mean_size": 32.6, "mean_absolute_difference_in_changes_between_members_as_percent_of_their_mean_size": 25.9}, "r²SCAN against HSE06": {"on_each_member's_sign": {"agree": 2, "disagree": 0, "too_close_to_tell": 1}, "on_each_pair's_order": {"agree": 3, "disagree": 0}, "mean_difference": -0.0533, "mean_absolute_difference_as_percent_of_the_mean_size": 8.1, "mean_absolute_difference_in_changes_between_members_as_percent_of_their_mean_size": 8.2}}}]}